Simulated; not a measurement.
{"formula": "La2Pd2Sb", "space_group": "P4/mbm", "property": "Bader charges", "method": {"name": "r²SCAN, with Bader's analysis of the density", "program": "our DFT code", "known_error": "In our tests on over 100 crystals, our DFT code's and VASP's mean charges of an element differed by 0.01 e in the median, and by about 0.3 e at most, in perchlorates, where our DFT code's match a calculation with all the electrons."}, "notes": ["A Bader charge is not an oxidation state: in a salt it's usually smaller, and in an alloy it also counts how the atoms share the space.", "Our own script averages the atoms' charges, and gives any maximum of the density on a bond between two like atoms of a non-metal or metalloid to those atoms.", "Electrons between the atoms, as in an electride, count as an atom's unless the density has a maximum there.", "The values leave out spin–orbit coupling."], "structure": {"cell": {"a": 7.718, "c": 4.154}, "sites": [["La", "4g", 0.1824, 0.6824, 0], ["Pd", "4h", 0.3752, 0.8752, 0.5], ["Sb", "2b", 0, 0, 0.5]], "relaxed_in": "r²SCAN", "starting_structure": "a calculated one from the Alexandria database"}, "values": {"mean_charges_e": {"La": 1.48, "Pd": -1.02, "Sb": -0.92}, "mean_basin_volumes_Å3": {"La": 22.1, "Pd": 23.6, "Sb": 32.2}}, "ground_state": {"method": "r²SCAN", "program": "our DFT code", "energy_above_hull_meV_per_atom": 78, "magnetic_order": "none"}, "run_times": {"this_property": ["Our DFT code, r²SCAN single point with Bader charges (10 atoms, 350 k-points): 31 s on 4 vCPUs (AMD EPYC)."]}}